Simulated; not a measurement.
{"formula": "Hg5O4Br2", "space_group": "Ibam", "property": "orbital make-up of the electronic states", "method": {"name": "r²SCAN, with Löwdin's projections of the states", "program": "our DFT code", "known_error": "In our tests on 61 crystals, our DFT code and VASP agreed within 0.05 eV on a centre and 1 point on a share nine times in ten, but another choice of orbitals often changes a share by 10 to 60% of itself, and typically moves a centre by 0.1 eV, or by 0.3 for an early metal's d and 0.7 for a metal's p."}, "notes": ["Our DFT code projects the states on free atoms' orbitals, made orthogonal by Löwdin's method, and our own script averages over energy, so counts and shares are approximate.", "A shell's centre is the mean energy of the middle 80% of its filled states, over all its element's atoms, and its marks are the means around their 10% and 90% points. Its count includes its share of the bonds, so a formally empty shell has one too.", "What a shell has below the lowest energy that is counted, as in the 2s bands of N, O and F, is left out, so its count can be short.", "Energies are from the valence-band top, and states are counted down to −12 eV, or −17 for Hg 5d. A shell may have gaps between its marks, so its centre is a mean and needn't be a level. Weight in a distant band can pull a mark far out, and the centre too.", "The shares of the highest filled and the lowest empty state are means over any states that are degenerate with them. Those within 0.3 eV can differ, since a flatter band nearby can outweigh that state.", "These states are calculated without spin–orbit coupling, which would split Br 4p and Hg 5d."], "caution": "Some of these results are doubtful; see the notes after them.", "values": {"filled_shells": {"Hg 5d": {"electrons_per_atom": 9.8, "centre_eV": -5.55, "lower_mark_eV": -6.7, "upper_mark_eV": -3.6}, "O 2p": {"electrons_per_atom": 5.1, "centre_eV": -2.82, "lower_mark_eV": -6.8, "upper_mark_eV": -0.7}, "Br 4p": {"electrons_per_atom": 5.7, "centre_eV": -1.79, "lower_mark_eV": -4.4, "upper_mark_eV": -0.5}}, "shares_within_0.3_eV_of_the_valence_band_top_percent": {"Br 4p": 42, "O 2p": 34, "Hg 5d": 18, "the rest": 5}, "shares_within_0.3_eV_of_the_conduction_band_bottom_percent": {"O 2p": 19, "Hg 5d": 11, "Br 4p": 5, "the rest": 66}, "shares_of_the_highest_filled_state_percent": {"Br 4p": 39, "O 2p": 36, "Hg 5d": 20, "the rest": 5}, "shares_of_the_lowest_empty_state_percent": {"O 2p": 16, "Hg 5d": 12, "Br 4p": 3, "the rest": 69}}, "structure": {"cell": {"a": 6.247, "b": 12.058, "c": 11.678}, "sites": [["Hg", "4a", 0, 0, 0.25], ["Hg", "8g", 0, 0.3433, 0.25], ["Hg", "8j", 0.2148, 0.1421, 0], ["O", "16k", 0.2028, 0.1437, 0.178], ["Br", "8j", 0.2313, 0.3924, 0]], "relaxed_in": "r²SCAN", "starting_structure": "a measured one from the Crystallography Open Database"}, "ground_state": {"method": "r²SCAN", "program": "our DFT code", "energy_above_hull_meV_per_atom": 0, "magnetic_order": "none"}, "notes_on_the_results": {"notes": ["The rest of the states lies in shells that aren't named, such as most elements' outer s, or in no orbital, as between the atoms. At the conduction-band bottom it is so large that the named shells are a poor description. Most metals' empty p shells aren't projected on, so their neighbours' counts and shares take in part of that weight.", "The remaining notes are on the crystal's structure and ground state.", "The ground state's band edges weren't searched for again with spin–orbit coupling, so its gap with that may be too wide.", "In r²SCAN, a gap as narrow as this crystal's is often half the real one, or less."]}, "run_times": {"this_property": ["Our DFT code, r²SCAN single point with density of states (22 atoms, 6×6×6 k-mesh, 10×10×10 k-mesh for the density of states): 90 s on 16 vCPUs (AMD EPYC)."]}}